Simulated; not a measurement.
{"formula": "Rb2PdF6", "space_group": "P6_3mc", "property": "refractive index and optical absorption", "method": {"name": "r²SCAN by independent particles, moved to HSE06's gap, without excitons, local fields, phonons or spin–orbit coupling", "program": "dft", "known_error": "In our tests on 54 crystals with direct gaps over 1.2 eV, it missed the refractive index measured below the gap by 3% on average, while Abbe numbers were about a quarter too high, and absorption near the edge was often only half the measured."}, "notes": ["If this gap lies between the filled and the empty d levels of Pd, excitations within that shell can absorb light far below it.", "The onsets share the error of HSE06's gap. We have no test on such crystals, and in our tests on nine compounds of Pd, Pt or Ir without moments, none an oxide, fluoride or chloride, HSE06 missed the measured gap by 0.3 eV on average, either way.", "The remaining notes are on the crystal's structure and ground state.", "In our tests on compounds of Rh, Ir, Pd, Pt or Au with oxygen or a halogen, the gap in r²SCAN was typically 30 to 50% narrower than HSE06's, which may itself be too wide."], "caution": "Some of these results are doubtful; see the notes after them.", "values": {"refractive_index_at_long_wavelengths": 1.61, "electronic_permittivity": 2.59, "refractive_index_at_589_nm": 1.63, "refractive_index_at_589_nm_by_polarisation": {"across c": 1.64, "along c": 1.62}, "birefringence_at_long_wavelengths": 0.012, "birefringence_at_589_nm": 0.012, "abbe_number": 36, "onset_of_direct_absorption_at_1_per_μm_eV": 4.7, "onset_above_band_gap_eV": 0.02, "onset_of_direct_absorption_at_10_per_μm_eV": 6.35, "direct_absorption_at_589_nm_per_μm": 0, "efficiency_of_an_ideal_solar_cell_0.5_μm_thick_by_direct_absorption_percent": 0.0}, "structure": {"cell": {"a": 5.972, "c": 9.681}, "sites": [["Rb", "2a", 0, 0, 0], ["Rb", "2b", "1/3", "2/3", 0.2291], ["Pd", "2b", "1/3", "2/3", 0.8476], ["F", "6c", 0.178, 0.822, 0.7385], ["F", "6c", 0.484, 0.516, 0.9626]], "relaxed_in": "r²SCAN", "starting_structure": "a calculated one from the Materials Cloud three-dimensional crystals database, as copied in the data set Massive Atomic Diversity"}, "ground_state": {"method": "r²SCAN", "program": "dft", "energy_above_hull_meV_per_atom": 0, "magnetic_order": "none"}, "notes_on_the_results": {"notes": ["Every transition is moved up by 1.80 eV, which makes the least direct gap 4.68 eV, as in HSE06. That is also its band gap.", "The transition across r²SCAN's least direct gap, at M, is forbidden or nearly so: its Kane energy 2|p|²/m is under 0.01 eV. The first transition at that point whose mean Kane energy is 1 eV or more lies 1.92 eV higher.", "The polarisations' onsets lie close together: their spread, from where one reaches 1 per μm to where all do, is 0.05 eV.", "Up to 12 eV, the mean ε₂, smoothed, has peaks of 0.34 at 4.9 eV, 5.7 at 6.6 eV and 13 at 7.7 eV.", "Spin–orbit coupling, which is left out, narrows the band gap by 0.08 eV, and may move the onsets by as much."]}, "run_times": {"this_property": ["HSE06 single point with band energies (18 atoms, 48 k-points, bands at 4 k-points): 32 s on 16 vCPUs (AMD EPYC).", "r²SCAN single point with independent-particle optics, 2 runs (18 atoms, 75 k-points): 14 s (1 k-point for the optics, 41 empty bands) and 9.6 min (71 empty bands) on 4 vCPUs (AMD EPYC).", "Together these used 48 vCPU-minutes."]}}